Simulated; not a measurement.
{"formula": "LaBiO3", "space_group": "Pnma", "property": "phonon spectrum", "method": {"name": "harmonic phonons by finite displacements in r²SCAN", "program": "The DFT code for the forces and phonopy 4.13 for the interpolation, with our own scripts for the force constants and sums", "known_error": "In our tests of r²SCAN on insulators without moments, the highest optical frequency at Γ, without any longitudinal shift, was typically 1.3% from the measured one (91 crystals) and the entropy at 298 K 1.2% (62), with nine in ten within about 6 and 4%, but one soft polar mode was 30% too low."}, "notes": ["The force constants are from frozen waves at 8 distinct wavevectors, on a superlattice that is at least 12 Å across.", "The LO–TO splitting is from Born charges and ε∞ found by perturbation theory with r²SCAN.", "The optical frequencies at Γ are without the shift of the longitudinal modes.", "The sums over the modes are given whether or not the crystal survives to each temperature, and leave out anharmonicity and thermal expansion.", "An instability between the calculated wavevectors could be missed, as could a weak one to a uniform strain.", "The Debye temperature is that of a Debye spectrum with the same mean frequency, and can lie far from the usual one, which rests on the sound waves.", "The dispersion's lines are in the reciprocal axes of the conventional cell, and run from Γ up to the wave that doubles the primitive cell. A point with * is interpolated, which is least sure for the lowest branches, and can make a real mode imaginary. At ζ = 0 the longitudinal modes have their shift for that direction.", "Wavevectors q are in the reciprocal axes of the conventional cell.", "The vibrations are calculated without spin–orbit coupling, which can shift them with such heavy atoms.", "The remaining notes are on the crystal's structure and ground state.", "With spin–orbit coupling a gap in r²SCAN is usually too narrow, so it needn't be nearer the real one than the gap without."], "values": {"has_imaginary_modes": false, "highest_frequency_cm-1": 607, "optical_frequencies_at_gamma_cm-1": [52, 56, 57, 60, 71, 74, 75, 90, 95, 95, 104, 105, 105, 111, 117, 119, 125, 137, 149, 153, 154, 155, 168, 184, 193, 199, 206, 207, 227, 227, 245, 245, 256, 262, 278, 292, 299, 301, 305, 314, 324, 334, 347, 388, 390, 392, 393, 403, 432, 439, 492, 494, 501, 518, 538, 540, 543], "highest_longitudinal_frequency_at_gamma_cm-1": 607, "frequencies_at_zone_boundary_cm-1": {"q = (1/2, 0, 1/2)": [16, 16, 59, 59, 80, 80, 81, 81, 83, 83, 84, 84, 88, 88, 89, 89, 103, 103, 117, 117, 144, 144, 149, 149, 169, 169, 201, 201, 204, 204, 216, 216, 236, 236, 256, 256, 274, 274, 289, 289, 296, 296, 305, 305, 369, 369, 375, 375, 401, 401, 426, 426, 464, 464, 502, 502, 533, 533, 584, 584], "q = (0, 1/2, 0)": [35, 35, 49, 49, 63, 63, 64, 64, 79, 79, 81, 81, 109, 109, 113, 113, 130, 130, 132, 132, 133, 133, 160, 160, 160, 160, 172, 172, 189, 189, 230, 230, 247, 247, 259, 259, 276, 276, 285, 285, 314, 314, 316, 316, 345, 345, 384, 384, 407, 407, 436, 436, 492, 492, 507, 507, 541, 541, 546, 546], "q = (0, 0, 1/2)": [35, 35, 44, 44, 64, 64, 65, 65, 85, 85, 85, 85, 99, 99, 105, 105, 128, 128, 131, 131, 135, 135, 141, 141, 160, 160, 192, 192, 199, 199, 204, 204, 239, 239, 272, 272, 282, 282, 290, 290, 296, 296, 316, 316, 343, 343, 376, 376, 392, 392, 425, 425, 511, 511, 519, 519, 524, 524, 566, 566], "q = (1/2, 0, 0)": [37, 37, 43, 43, 55, 55, 76, 76, 85, 85, 96, 96, 99, 99, 115, 115, 122, 122, 124, 124, 131, 131, 155, 155, 160, 160, 198, 198, 200, 200, 218, 218, 226, 226, 263, 263, 272, 272, 296, 296, 310, 310, 326, 326, 363, 363, 395, 395, 415, 415, 419, 419, 437, 437, 503, 503, 524, 524, 589, 589], "q = (0, 1/2, 1/2)": [45, 45, 52, 52, 66, 66, 67, 67, 74, 74, 75, 75, 114, 114, 118, 118, 128, 128, 138, 138, 140, 140, 143, 143, 153, 153, 162, 162, 194, 194, 230, 230, 238, 238, 256, 256, 284, 284, 290, 290, 302, 302, 317, 317, 344, 344, 365, 365, 403, 403, 431, 431, 512, 512, 513, 513, 527, 527, 565, 565], "q = (1/2, 1/2, 0)": [54, 54, 54, 54, 70, 70, 70, 70, 78, 78, 78, 78, 113, 113, 113, 113, 130, 130, 130, 130, 143, 143, 143, 143, 161, 161, 161, 161, 216, 216, 216, 216, 249, 249, 249, 249, 293, 293, 293, 293, 315, 315, 315, 315, 376, 376, 376, 376, 415, 415, 415, 415, 465, 465, 465, 465, 564, 564, 564, 564], "q = (1/2, 1/2, 1/2)": [58, 58, 58, 58, 71, 71, 71, 71, 82, 82, 82, 82, 87, 87, 87, 87, 125, 125, 125, 125, 139, 139, 139, 139, 176, 176, 176, 176, 218, 218, 218, 218, 248, 248, 248, 248, 272, 272, 272, 272, 310, 310, 310, 310, 378, 378, 378, 378, 411, 411, 411, 411, 470, 470, 470, 470, 568, 568, 568, 568]}, "dispersion_cm-1": {"(ζ, 0, 0)": {"ζ = 0": [0, 0, 0, 52, 56, 57, 60, 71, 74, 75, 90, 95, 95, 104, 105, 105, 111, 119, 121, 125, 149, 153, 154, 155, 157, 169, 193, 194, 199, 206, 207, 227, 242, 245, 245, 256, 262, 278, 292, 299, 305, 314, 324, 334, 347, 388, 390, 392, 393, 397, 403, 432, 439, 492, 494, 501, 538, 540, 543, 607], "ζ = 1/4*": [23, 25, 52, 53, 55, 56, 63, 64, 82, 85, 86, 93, 96, 105, 106, 108, 111, 118, 120, 135, 144, 145, 147, 156, 159, 167, 193, 199, 203, 204, 205, 229, 229, 235, 251, 263, 269, 276, 293, 301, 302, 317, 320, 332, 353, 374, 391, 397, 400, 400, 422, 425, 436, 467, 490, 510, 527, 534, 566, 602], "ζ = 1/2": [37, 37, 43, 43, 55, 55, 76, 76, 85, 85, 96, 96, 99, 99, 115, 115, 122, 122, 124, 124, 131, 131, 155, 155, 160, 160, 198, 198, 200, 200, 218, 218, 226, 226, 263, 263, 272, 272, 296, 296, 310, 310, 326, 326, 363, 363, 395, 395, 415, 415, 419, 419, 437, 437, 503, 503, 524, 524, 589, 589]}, "(0, ζ, 0)": {"ζ = 0": [0, 0, 0, 52, 57, 60, 68, 71, 74, 75, 90, 95, 95, 105, 105, 111, 112, 117, 125, 137, 149, 152, 153, 155, 168, 168, 184, 193, 199, 206, 207, 227, 227, 245, 245, 262, 271, 278, 292, 299, 301, 305, 324, 334, 341, 347, 388, 390, 393, 403, 432, 439, 492, 494, 501, 518, 538, 540, 543, 550], "ζ = 1/4*": [18, 26, 34, 54, 59, 60, 63, 74, 76, 76, 85, 94, 98, 98, 108, 115, 118, 123, 124, 136, 145, 149, 155, 155, 166, 167, 177, 181, 191, 192, 223, 235, 238, 239, 257, 257, 273, 276, 292, 295, 298, 310, 321, 329, 343, 347, 386, 387, 396, 409, 433, 439, 492, 493, 503, 514, 540, 541, 542, 549], "ζ = 1/2": [35, 35, 49, 49, 63, 63, 64, 64, 79, 79, 81, 81, 109, 109, 113, 113, 130, 130, 132, 132, 133, 133, 160, 160, 160, 160, 172, 172, 189, 189, 230, 230, 247, 247, 259, 259, 276, 276, 285, 285, 314, 314, 316, 316, 345, 345, 384, 384, 407, 407, 436, 436, 492, 492, 507, 507, 541, 541, 546, 546]}, "(0, 0, ζ)": {"ζ = 0": [0, 0, 0, 52, 56, 57, 60, 71, 74, 75, 90, 95, 95, 104, 105, 105, 111, 117, 119, 125, 137, 153, 154, 155, 166, 168, 184, 193, 199, 207, 219, 227, 245, 245, 247, 256, 262, 278, 292, 301, 305, 314, 324, 331, 334, 347, 388, 390, 392, 403, 432, 439, 492, 494, 501, 518, 521, 538, 540, 583], "ζ = 1/4*": [27, 36, 48, 50, 55, 60, 69, 70, 73, 78, 82, 88, 90, 97, 97, 111, 114, 116, 126, 130, 146, 147, 148, 154, 160, 161, 190, 193, 201, 205, 210, 212, 238, 244, 262, 267, 268, 275, 284, 300, 305, 310, 312, 322, 342, 356, 367, 388, 391, 398, 422, 435, 503, 503, 507, 520, 526, 532, 548, 578], "ζ = 1/2": [35, 35, 44, 44, 64, 64, 65, 65, 85, 85, 85, 85, 99, 99, 105, 105, 128, 128, 131, 131, 135, 135, 141, 141, 160, 160, 192, 192, 199, 199, 204, 204, 239, 239, 272, 272, 282, 282, 290, 290, 296, 296, 316, 316, 343, 343, 376, 376, 392, 392, 425, 425, 511, 511, 519, 519, 524, 524, 566, 566]}}, "density_of_states": {"bin_width_cm-1": 40, "percent_of_modes": [2, 13, 14, 12, 7, 8, 7, 10, 3, 5, 6, 2, 4, 4, 3, 0]}, "mean_frequency_cm-1": 241, "mean_frequency_by_element_cm-1": {"La": 126, "Bi": 108, "O": 324}, "debye_temperature_of_the_mean_frequency_K": 463, "widest_gap_cm-1": 0, "zero_point_energy_meV_per_atom": 44.9, "vibrational_free_energy_meV_per_atom": {"50 K": 44, "100 K": 41, "200 K": 24, "298 K": -1, "600 K": -120, "1000 K": -335}, "vibrational_entropy_J_per_K_mol_atoms": {"50 K": 3.7, "100 K": 10.0, "200 K": 20.9, "298 K": 29.0, "600 K": 45.2, "1000 K": 57.6}, "isochoric_heat_capacity_J_per_K_mol_atoms": {"50 K": 6.3, "100 K": 12.3, "200 K": 18.9, "298 K": 21.7, "600 K": 24.0, "1000 K": 24.6}, "isochoric_specific_heat_at_298_K_J_per_g_K": 0.274, "mean_on_site_force_constant_N_per_m": {"La": 159, "Bi": 251, "O": 116}, "rms_displacement_along_one_axis_at_298_K_Å": {"La": 0.084, "Bi": 0.091, "O": 0.114}, "rms_displacement_along_one_axis_at_0_K_Å": {"La": 0.035, "Bi": 0.033, "O": 0.066}, "rms_displacement_by_axis_at_298_K_Å": {"La": {"a": 0.084, "b": 0.083, "c": 0.085}, "Bi": {"a": 0.083, "b": 0.109, "c": 0.08}, "O": {"a": 0.113, "b": 0.124, "c": 0.104}}}, "structure": {"cell": {"a": 6.55, "b": 8.756, "c": 6}, "sites": [["La", "4a", 0, 0, 0], ["Bi", "4c", 0.0225, 0.25, 0.4868], ["O", "4c", 0.4345, 0.25, 0.6736], ["O", "8d", 0.1728, 0.5764, 0.6508]], "relaxed_in": "r²SCAN", "starting_structure": "a calculated one from the Alexandria database"}, "ground_state": {"method": "r²SCAN", "program": "dft", "energy_above_hull_meV_per_atom": 79, "magnetic_order": "none"}, "notes_on_the_results": {"notes": ["The zone's boundary is listed only where a wave doubles the cell. The softest mode there has 72% of its kinetic energy on Bi, 17% on La and 11% on O, and moves the atoms mostly along b.", "The spectrum has no gap wider than 6 cm⁻¹.", "The remaining notes are on the crystal's structure and ground state.", "Without spin–orbit coupling, a wide gap in r²SCAN of an oxide of Bi is typically within about 10% of the measured edge of absorption."]}, "run_times": {"this_property": ["r²SCAN single point (20 atoms, 64 k-points): 42 s on 4 vCPUs (AMD EPYC).", "r²SCAN single point, 80 runs: from 14 s (20 atoms, 64 k-points) to 66 s (40 atoms, 32 k-points) on 16 vCPUs (AMD EPYC), summing to 55 min.", "r²SCAN DFPT permittivity and Born charges with their ground state (20 atoms, 36 k-points, further k-points of its own for the field's response): 24 s on 16 vCPUs (AMD EPYC).", "phonopy, phonon spectrum and thermal properties from given force constants (20 atoms): 4 s on 4 vCPUs (AMD EPYC).", "phonopy, phonon density of states from given force constants (20 atoms): 2 s on 4 vCPUs (AMD EPYC).", "phonopy, phonon dispersion from given force constants (20 atoms): 2 s on 4 vCPUs (AMD EPYC).", "Together these used 15 vCPU-hours."]}}